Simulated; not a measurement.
{"formula": "Al4Sb3As", "space_group": "P-43m", "property": "a dopant's or impurity's charge states, levels and formation energy", "of": {"defect": "Nb on Al's site"}, "series": ["Guests on Al's site in Al4Sb3As (P-43m)", "Nb on Al's site in different crystals"], "results": {"r²SCAN+rVV10": {"method": {"name": "r²SCAN+rVV10 supercell at one k-point, searched from several starting structures in PBEsol, corrected for its size, and set against HSE06's band edges, with the energies of the states that are stable or nearly so from a larger supercell of 96 atoms at four k-points", "program": "VASP 6.6.1 for the supercells and the alignment of the band edges, and our DFT code for the host's permittivities, gap in HSE06 and competing phases, with our own scripts for the search, the relaxations and the size correction", "known_error": "As it's run here, against 33 measured levels of 4d and 5d metals on a site (21 in Si or Ge), this method was 0.18 eV off on average, or 14% of the gap (35% at worst), and mostly too high, where guessing mid-gap is 26% off. Any that it didn't find in the gap (5) count as at its edge. That passed our mark. The tests of the method as it's run here weren't blind: the calculation, and our rules for which values count, were refined after results on those cases had been seen, though nothing was fitted to them. Formation energies were checked only for 8 interstitial 3d metals in Si, and were 0.43 eV (16%) from measured ones on average, and mostly too low.", "formation_energies": "They are VASP's, all raised by 0.01 eV, which is our DFT code's difference from it on single points at a charge of 0, each with its own elements. That is because VASP's PAW files here are lighter."}, "values": {"host_band_gap_in_HSE06_eV": 1.42, "stable_charges": [1, 0], "transition_levels": [{"charges": "+1/0", "above_valence_band_eV": 0.33, "below_conduction_band_eV": 1.09}], "formation_energy_with_fermi_level_at_valence_band_top_eV": {"+2": 2.25, "+1": 2.21, "0": 2.54, "-1": 4.02, "-2": 6.22}, "formation_energy_with_fermi_level_in_mid_gap_eV": 2.54, "growth_for_these_energies": {"favours_the_defect": "most", "chemical_potentials_from_elements_at_0_K_eV": {"Nb": -0.81, "Al": -0.37}, "in_equilibrium_with": ["the phases into which the crystal would decompose, in its place", "solid AlSb from the Materials Project", "solid NbSb₂ from the Materials Project", "solid NbAl₃ from the Materials Project"]}, "unpaired_electrons": {"+1": 1, "0": 2}, "capture_of_a_carrier": {"check_of_the_relaxation_energy": {"method": "r²SCAN+rVV10 in VASP, on its own structures, corrected for each cell's size", "in_the_first_supercell_at_one_k_point_eV": 0.08, "in_96_atoms_with_four_k_points_eV": 0.08}, "charge_before": 1, "captures": "electron", "zero_phonon_line_eV": 1.09, "relaxation_energy_eV": 0.08, "mean_phonon_energy_meV": null, "huang_rhys_factor": null, "classical_barrier_to_nonradiative_capture_eV": null, "emission_peak_if_radiative_eV": 1.01, "emission_width_at_300_K_eV": 0.15}}, "bader_charges": {"method": "Bader's partition of r²SCAN+rVV10's density in our DFT code, on VASP's structures and spins, in units of e. They are usually much smaller than formal charges.", "by_the_cell's_charge": {"+1": {"guest": 1.16, "atom_that_it_replaces": 1.91, "nearest_neighbours": [{"element": "Sb", "count": 3, "mean_charge": -1.51, "in_the_perfect_crystal": -1.87}, {"element": "As", "count": 1, "mean_charge": -1.77, "in_the_perfect_crystal": -2.03}]}, "0": {"guest": 1.05, "atom_that_it_replaces": 1.91, "nearest_neighbours": [{"element": "Sb", "count": 3, "mean_charge": -1.63, "in_the_perfect_crystal": -1.87}, {"element": "As", "count": 1, "mean_charge": -1.85, "in_the_perfect_crystal": -2.03}]}}}, "second_code": {"method": "Our DFT code repeated the stable states in r²SCAN+rVV10 as single points on VASP's structures and spins, with its own PAW files and its own energies of the elements. It then searched each for a lower electronic state, with the spin free and the atoms held. The structures, the band edges, any change in a larger supercell and any hydrogen-like estimate are taken from the first calculation, so those aren't checked.", "levels_above_valence_band": {"(+1/0)": {"VASP_eV": 0.33, "dft_eV": 0.34, "difference_as_percent_of_the_gap": 0.1}}, "formation_energy_from_the_elements_in_mid_gap": {"VASP_eV": 2.1, "dft_eV": 2.1, "difference_as_percent": 0.2}, "search_by_charge": {"+1": "It found no state more than 0.05 eV lower.", "0": "It found no state more than 0.05 eV lower."}}}, "HSE06": {"method": {"name": "HSE06 supercell at one k-point, with the atoms relaxed from where r²SCAN+rVV10 left them after a search in PBEsol, and corrected for its size, with r²SCAN+rVV10's changes of energy in a larger supercell of 96 atoms at four k-points", "program": "Our DFT code, after the semilocal runs in VASP 6.6.1, with our own scripts for the search, the relaxations and the size correction", "known_error": "As it's run here, against 33 measured levels of 4d and 5d metals on a site (21 in Si or Ge), this method was 0.12 eV off on average, or 10% of the gap (32% at worst), and mostly too high, where guessing mid-gap is 26% off. Any that it didn't find in the gap (6) count as at its edge. That passed our mark. The tests of the method as it's run here weren't blind: the calculation, and our rules for which values count, were refined after results on those cases had been seen, though nothing was fitted to them."}, "values": {"host_band_gap_eV": 1.42, "stable_charges": [1, 0, -1], "transition_levels": [{"charges": "+1/0", "above_valence_band_eV": 0.17, "below_conduction_band_eV": 1.25}, {"charges": "0/-1", "above_valence_band_eV": 1.39, "below_conduction_band_eV": 0.04}], "capture_of_a_carrier": {"check_of_the_relaxation_energy": {"method": "r²SCAN+rVV10 in VASP, on its own structures, corrected for each cell's size", "in_the_first_supercell_at_one_k_point_eV": 0.08, "in_96_atoms_with_four_k_points_eV": 0.08}, "charge_before": 1, "captures": "electron", "zero_phonon_line_eV": 1.25, "relaxation_energy_eV": 0.1, "mean_phonon_energy_meV": null, "huang_rhys_factor": null, "classical_barrier_to_nonradiative_capture_eV": null, "emission_peak_if_radiative_eV": 1.15, "emission_width_at_300_K_eV": 0.17}}}, "DD-RSH-CAM": {"method": {"name": "DD-RSH-CAM supercell at one k-point, with the atoms relaxed from where r²SCAN+rVV10 left them after a search in PBEsol, and corrected for its size, with r²SCAN+rVV10's changes of energy in a larger supercell of 96 atoms at four k-points", "program": "Our DFT code, after the semilocal runs in VASP 6.6.1, with our own scripts for the search, the relaxations and the size correction", "known_error": "As it's run here, against 31 measured levels of 4d and 5d metals on a site (21 in Si or Ge), this method was 0.17 eV off on average, or 13% of the gap (32% at worst), and mostly too high, where guessing mid-gap is 25% off. Any that it didn't find in the gap (6) count as at its edge. That passed our mark. It gave no value for 2 more. The tests of the method as it's run here weren't blind: the calculation, and our rules for which values count, were refined after results on those cases had been seen, though nothing was fitted to them."}, "values": {"host_band_gap_eV": 1.47, "stable_charges": [1, 0, -1], "transition_levels": [{"charges": "+1/0", "above_valence_band_eV": 0.15, "below_conduction_band_eV": 1.33}, {"charges": "0/-1", "above_valence_band_eV": 1.4, "below_conduction_band_eV": 0.07}]}}}, "agreement": "The functionals r²SCAN+rVV10, HSE06 and DD-RSH-CAM agree that this defect can turn positive (a donor level), but not on whether it can also turn negative (an acceptor level): in r²SCAN+rVV10 it is stable at a charge of +1 and 0; in HSE06 and DD-RSH-CAM at +1, 0 and −1. A level counts here however deep it is, and needn't dope the crystal. Of the levels that can be compared, (+1/0) differs most: r²SCAN+rVV10, HSE06 and DD-RSH-CAM put it 23%, 12% and 10% of the way up their gaps, and differ by 13% of the gap. These results aren't independent: the hybrids start from r²SCAN+rVV10's structures and spins, or from each other's, and try no other charge, and r²SCAN+rVV10 takes HSE06's band edges.", "formation_energy_from_the_elements_in_mid_gap": {"about": "The guest comes from its element at 0 K, and any atom that it replaces returns to its own, so no compound limits their chemical potentials. The Fermi level is in the middle of HSE06's gap, and each method has its own lowest charge there. The elements have r²SCAN's structures and magnetic orders in each method, but for weak moments and moves worth under 0.05 eV, and any change that r²SCAN found in a larger supercell is added in each. Unless it's noted otherwise, the r²SCAN and rev-vdW-DF2 values are VASP's, shifted by our DFT code's difference from it on single points in r²SCAN. The HSE06 value comes from the same code and supercells as its levels, with no dispersion forces. The rev-vdW-DF2 value comes from single points in VASP on r²SCAN's structures and spins, at each charge within 0.5 eV of the lowest in r²SCAN. HSE06's and rev-vdW-DF2's formation energies haven't been checked against measurements. HSE06's value rests on elemental Nb, and a hybrid is poorly suited to a metal with partly filled d bands.", "r²SCAN+rVV10": {"program": "VASP, shifted towards our DFT code", "charge": 0, "energy_eV": 2.1}, "HSE06": {"program": "our DFT code", "charge": 0, "energy_eV": 2.06, "by_charge_with_fermi_level_at_valence_band_top_eV": {"+1": 1.89, "0": 2.06, "−1": 3.45}}, "rev-vdW-DF2": {"program": "VASP, shifted towards our DFT code", "charge": 0, "energy_eV": 2.56}, "agreement": {"on_the_sign": "they agree", "spread_eV": 0.5, "spread_as_percent_of_the_mean_size": 22}}, "explaining_quantities": {"about": "These are for the first supercell, and the charges that came out stable, except those whose energy is only an estimate. Each functional relaxes from the last one's structure, and stops once it's predicted to gain under 8 meV more (16 in r²SCAN, after its first step), so distances may be a few hundredths of an Å off its own minimum, or still the last one's. One k-point can split bonds that should be equal, by as much as 6% for a soft centre in a narrow gap, and so a splitting of that size doesn't show a real distortion. A guest's move off its site may be false too. Orbitals are Kohn–Sham ones at the supercell's one k-point, which misses the band edges, and count from that functional's own valence-band top with no correction for the cell's charge, so they aren't transition levels. The nearest atoms needn't all be bonded.", "host_band_edges_on_r²SCAN+rVV10's_structure_with_the_mean_potentials_aligned": {"r²SCAN+rVV10": {"valence_band_top_eV": 0.0, "conduction_band_bottom_eV": 1.13}, "HSE06": {"valence_band_top_eV": -0.26, "conduction_band_bottom_eV": 1.17}}, "host_static_permittivity_in_r²SCAN_principal_values": [11.3, 11.3, 11.3], "r²SCAN+rVV10": {"moments_and_shares": "within VASP's atomic spheres", "nearest_atoms_of_the_replaced_atom_Å": {"As": [2.51], "Sb": [2.65, 2.65, 2.65]}, "by_charge": {"+1": {"nearest_atoms_Å": {"As": [2.56], "Sb": [2.73, 2.73, 2.73]}, "guest_off_its_site_Å": 0.14, "largest_move_of_a_host_atom_Å": 0.2, "the_cell's_moment_μB": 1, "moment_on_the_guest_μB": 0.82, "highest_filled_orbital": {"eV": -0.16, "percent_on_the_guest": 64}, "lowest_empty_orbital": {"eV": 0.32, "percent_on_the_guest": 76}}, "0": {"nearest_atoms_Å": {"As": [2.59], "Sb": [2.75, 2.76, 2.76]}, "guest_off_its_site_Å": 0.13, "largest_move_of_a_host_atom_Å": 0.21, "the_cell's_moment_μB": 2, "moment_on_the_guest_μB": 1.42, "highest_filled_orbital": {"eV": 0.13, "percent_on_the_guest": 73}, "lowest_empty_orbital": {"eV": 1.23, "percent_on_the_guest": 60}}}}, "HSE06": {"moments_and_shares": "Hirshfeld's and Voronoi's, in our DFT code", "nearest_atoms_of_the_replaced_atom_Å": {"As": [2.51], "Sb": [2.65, 2.65, 2.65]}, "by_charge": {"+1": {"nearest_atoms_Å": {"As": [2.55], "Sb": [2.7, 2.7, 2.71]}, "guest_off_its_site_Å": 0.13, "largest_move_of_a_host_atom_Å": 0.17, "the_cell's_moment_μB": 1, "moment_on_the_guest_μB": 0.93, "highest_filled_orbital": {"eV": -0.34, "percent_on_the_guest": 30}, "lowest_empty_orbital": {"eV": 0.78, "percent_on_the_guest": 58}}, "0": {"nearest_atoms_Å": {"As": [2.58], "Sb": [2.74, 2.74, 2.74]}, "guest_off_its_site_Å": 0.13, "largest_move_of_a_host_atom_Å": 0.19, "the_cell's_moment_μB": 2, "moment_on_the_guest_μB": 1.68, "highest_filled_orbital": {"eV": -0.08, "percent_on_the_guest": 46}, "lowest_empty_orbital": {"eV": 1.6, "percent_on_the_guest": 38}}, "-1": {"nearest_atoms_Å": {"As": [2.57], "Sb": [2.76, 2.77, 2.77]}, "guest_off_its_site_Å": 0.4, "largest_move_of_a_host_atom_Å": 0.46, "the_cell's_moment_μB": 3, "moment_on_the_guest_μB": 2.19, "highest_filled_orbital": {"eV": 0.85, "percent_on_the_guest": 41}, "lowest_empty_orbital": {"eV": 1.97, "percent_on_the_guest": 17}}}}, "DD-RSH-CAM": {"moments_and_shares": "Hirshfeld's and Voronoi's, in our DFT code", "nearest_atoms_of_the_replaced_atom_Å": {"As": [2.51], "Sb": [2.65, 2.65, 2.65]}, "by_charge": {"+1": {"nearest_atoms_Å": {"As": [2.55], "Sb": [2.7, 2.7, 2.71]}, "guest_off_its_site_Å": 0.13, "largest_move_of_a_host_atom_Å": 0.17, "the_cell's_moment_μB": 1, "moment_on_the_guest_μB": 0.96, "highest_filled_orbital": {"eV": -0.41, "percent_on_the_guest": 22}, "lowest_empty_orbital": {"eV": 0.87, "percent_on_the_guest": 56}}, "0": {"nearest_atoms_Å": {"As": [2.58], "Sb": [2.74, 2.74, 2.74]}, "guest_off_its_site_Å": 0.12, "largest_move_of_a_host_atom_Å": 0.19, "the_cell's_moment_μB": 2, "moment_on_the_guest_μB": 1.71, "highest_filled_orbital": {"eV": -0.21, "percent_on_the_guest": 37}, "lowest_empty_orbital": {"eV": 1.68, "percent_on_the_guest": 36}}, "-1": {"nearest_atoms_Å": {"As": [2.57], "Sb": [2.76, 2.77, 2.77]}, "guest_off_its_site_Å": 0.4, "largest_move_of_a_host_atom_Å": 0.46, "the_cell's_moment_μB": 3, "moment_on_the_guest_μB": 2.21, "highest_filled_orbital": {"eV": 0.79, "percent_on_the_guest": 40}, "lowest_empty_orbital": {"eV": 2.03, "percent_on_the_guest": 7}}}}}, "structure": {"host": {"relaxed_in": "r²SCAN+rVV10", "relaxed_by": "our DFT code", "cell": {"a": 6.035}, "sites": [["Al", "4e", 0.2401, 0.2401, 0.2401], ["Sb", "3c", 0, 0.5, 0.5], ["As", "1a", 0, 0, 0]], "starting_structure": "an ordered model of a disordered alloy, made by putting other elements into a structure from the Materials Project or the Crystallography Open Database and relaxing it with the learned potential PET-OMat"}, "defect_in_r²SCAN+rVV10": {"supercell_vectors_Å": [[-6.035, -6.035, 6.035], [-6.035, 6.035, 6.035], [-6.035, 0.0, -12.07]], "the_16_nearest_atoms_from_the_guest_by_charge_Å": {"+1": [["As", -1.47, -1.51, -1.46], ["Sb", -1.32, 1.71, 1.67], ["Sb", 1.66, 1.71, -1.33], ["Sb", 1.67, -1.37, 1.68], ["Al", -2.86, 0.08, -2.85], ["Al", 0.09, -2.89, -2.87], ["Al", -2.88, -2.89, 0.1], ["Al", 3.22, 0.06, -2.8], ["Al", -2.81, 0.06, 3.23], ["Al", -2.82, 3.23, 0.06], ["Al", 0.05, 3.24, -2.82], ["Al", 3.24, -2.83, 0.08], ["Al", 0.07, -2.83, 3.25], ["Al", 3.26, 0.1, 3.26], ["Al", 3.27, 3.26, 0.12], ["Al", 0.13, 3.26, 3.28]], "0": [["As", -1.5, -1.49, -1.49], ["Sb", 1.68, -1.38, 1.69], ["Sb", -1.37, 1.69, 1.69], ["Sb", 1.68, 1.7, -1.38], ["Al", 0.06, -2.88, -2.87], ["Al", -2.88, 0.07, -2.87], ["Al", -2.88, -2.87, 0.07], ["Al", 3.22, -2.82, 0.08], ["Al", 3.22, 0.08, -2.82], ["Al", 0.06, -2.82, 3.22], ["Al", -2.83, 0.08, 3.22], ["Al", 0.07, 3.23, -2.82], ["Al", -2.83, 3.23, 0.08], ["Al", 3.23, 0.09, 3.25], ["Al", 3.23, 3.25, 0.09], ["Al", 0.09, 3.25, 3.25]]}}}, "notes": {"on all the methods": ["Charges from +2 to −4 were calculated, in a supercell of 48 atoms whose images lie 10.5 Å apart. There, at one mean-value k-point, away from Γ, VASP relaxed 50 defect structures with PBEsol, and then, with r²SCAN+rVV10, the best at each charge that the defect held. A relaxation stops, often at its first step in the second functional, once it is predicted to gain under 4 meV more in the first or 8 meV in the second (16 after its first step), and that gain is counted. One that runs out of steps may have up to 50 meV left. The size correction (after Kumagai and Oba) uses a static permittivity of 11.3. Of the structures in PBEsol, 16 began from random distortions, at charges of +2, +1, 0 and −1. Where PBEsol left other forms near the best there, the lowest few were relaxed in r²SCAN+rVV10 too. Last, three in PBEsol began from the best structure of a nearby charge. That stage found no clearly lower state that is counted.", "Only the nearest neighbours are listed, so longer bonds may be left out.", "Every value leaves out spin–orbit coupling, which in r²SCAN+rVV10 narrows the host's gap by 0.18 eV (16%).", "The host was relaxed with its symmetry kept. On a coarser k-mesh that both codes took, VASP's gap with the supercell's PAW files differs from our DFT code's in HSE06 by +0.018 eV (+1.3%), and in DD-RSH-CAM by +0.088 eV (+6.0%). The conduction-band bottom is set by our DFT code's gap, so depths below it from VASP's cells would change by as much against VASP's own.", "DD-RSH-CAM's share of exact exchange comes from the electronic permittivity in r²SCAN, and wasn't made self-consistent. Fitted to the screening in the random-phase approximation on r²SCAN's bands, its inverse range is 1.16 Å⁻¹.", "The search can still miss a lower structure. In 91 settled defects of a random sample, twelve further random starting structures at each charge that they held lowered the least energy at some Fermi level by over 0.1 eV in 11, in r²SCAN's first supercell. The median of those falls was 0.4 eV (17% of the gap), and the largest 1.9 eV. Counting unstable charges too, 27 of 424 states fell by over 0.1 eV. This record's values include no such further random structures.", "To scale any error here, 0.1 eV is 7% of this crystal's gap in HSE06. The tests and other runs of ours that the methods' notes cite mostly used earlier builds of the programs."], "on r²SCAN+rVV10": ["Aligned by the mean electrostatic potential, HSE06's valence-band top lies 0.26 eV below r²SCAN+rVV10's, and its conduction-band bottom 0.04 eV above r²SCAN+rVV10's, whose gap is 1.13 eV with the supercell's settings. Unless it is said below, a deep level stays put while those edges move, so its depth changes by that edge's shift.", "With r²SCAN+rVV10, VASP also relaxed the states that are stable or nearly so in a larger supercell, of 96 atoms whose images lie 14.8 Å apart, and corrected them likewise. That changed their energies by −0.18 eV at +2, −0.14 eV at +1, −0.13 eV at 0 and −0.10 eV at −1. In that cell they and the perfect crystal were last relaxed with four k-points in place of one, which by itself changed their energies by up to 0.07 eV. The results include those changes, while the structures and the relaxation that follows a capture are the first cell's. Any other charge takes the change of the nearest one that was repeated. Counting from the valence-band top, the first cell alone gave (+1/0) at 0.33 eV. A still larger cell might move the formation energy by up to as much again, either way.", "No negative state was found to be stable in the gap (though the crossing (0/−1) lies only 0.05 eV inside the conduction band).", "At a charge of +1, with one unpaired electron and 83% of the atoms' spin on one Nb, it has 1 As at 2.56 Å and 3 Sb at 2.73 Å, where Al had 1 As at 2.51 Å and 3 Sb at 2.65 Å. At a charge of 0, with two unpaired electrons and 86% of the atoms' spin on one Nb, it has 1 As at 2.59 Å and 3 Sb at 2.76 Å, where Al had 1 As at 2.51 Å and 3 Sb at 2.65 Å.", "These energies put the crystal 26 meV per atom above its competing phases of other formulas, which is within the functional's error, so it is taken as level with them, which narrows the chemical potentials' range or fixes them.", "At a charge of +1 the defect can capture an electron from the conduction-band bottom, which frees 1.09 eV. The atoms then move, by 1.2 amu^½ Å in mass-weighted distance, and give 0.08 eV to phonons, so the emission peaks at 1.01 eV. Of that relaxation, 0.02 eV is the correction for the cell's size, mostly for the ions' polarisation beyond it. The motion and its forces are only those within the cell. They relax too little within the cell for the phonons' energy to be told from noise, but by a classical estimate the band is 0.15 eV wide at half its height at 300 K. As it came, that energy is 34 meV, for a Huang–Rhys factor of 2.4, which is only for information. The two states' parabolas cross 3.1 eV up, which is the classical barrier to capture without light. Any error in HSE06's gap passes into these energies. This isn't the light of a transition within Nb's own d or f shells, which wasn't calculated. With so little relaxation the barrier can't be told from noise either. In our tests of an earlier version of this method in GaN, emission peaks were 0.15 to 0.9 eV too low, or 4 to 26% of its gap.", "Where Nb has a partly filled d or f shell, its levels are less sure, since r²SCAN misplaces such a shell.", "With the Fermi level at the valence-band top, the formation energy is 8.51 eV at a charge of −3 and 10.73 eV at −4. By these runs those charges are never stable, and in a larger cell the defect may not keep them.", "At a charge of −2, where it isn't stable, the last carriers may be the band's own, which only so small a cell holds near the defect.", "The chemical potentials rest on energies at 0 K in r²SCAN+rVV10, by our DFT code, of the elements, the host and any competing phases, each relaxed within its symmetry and searched for lower magnetic states in small cells. Those phases were picked from lists of known and predicted crystals by earlier calculations and learned potentials' estimates, so one may have been missed. Unmeasured cells that seem to be only the host with a little of the guest weren't counted."], "on HSE06": ["Our DFT code then relaxed the perfect cell and seven of the defect's structures in HSE06, on the same lattice but without dispersion forces. The perfect cell's atoms moved by up to 0.01 Å, which gained 0.00 eV, and the defect's structures were given the same moves beforehand. The valence-band top and the gap of 1.42 eV are HSE06's by our DFT code for the crystal's own cell, whose atoms were relaxed likewise, but on a k-mesh and with its symmetry kept. That hardly changed the gap.", "At each structure's end our DFT code searched for a lower electronic state, with the net spin free. The atoms were held in that search, so it can miss a state that is lower only once they have moved. For the states that count it found none more than 0.03 eV lower.", "With r²SCAN+rVV10, VASP also relaxed the states that are stable or nearly so in a larger supercell, of 96 atoms whose images lie 14.8 Å apart, and corrected them likewise. That changed their energies by −0.18 eV at +2, −0.14 eV at +1, −0.13 eV at 0 and −0.10 eV at −1. In that cell they and the perfect crystal were last relaxed with four k-points in place of one, which by itself changed their energies by up to 0.07 eV. HSE06 wasn't run in that cell, and its energies at those charges are given the same changes. Any other charge takes the change of the nearest one that was repeated.", "As the Fermi level rises through the gap, the defect's charge goes from +1 to 0, then −1. (+1/0) lies 0.17 eV above the valence-band top and 1.25 eV below the conduction-band bottom. (0/−1) lies 1.39 eV above the valence-band top and 0.04 eV below the conduction-band bottom.", "Counting from the valence-band top, the study from r²SCAN+rVV10's energies, in the same gap, has (+1/0) at 0.33 eV.", "At a charge of +1, with one unpaired electron and 87% of the atoms' spin on one Nb, it has 1 As at 2.55 Å and 3 Sb at 2.70 Å, where Al had 1 As at 2.52 Å and 3 Sb at 2.65 Å. At a charge of 0, with two unpaired electrons and 84% of the atoms' spin on one Nb, it has 1 As at 2.58 Å and 3 Sb at 2.74 Å, where Al had 1 As at 2.52 Å and 3 Sb at 2.65 Å. At a charge of −1, with three unpaired electrons and 73% of the atoms' spin on one Nb, it has 1 As at 2.57 Å and 3 Sb at 2.77 Å, where Al had 1 As at 2.52 Å and 3 Sb at 2.65 Å, and lies 0.4 Å off the site.", "The defect's own relaxation in HSE06 gained 0.01 eV at +2, 0.01 eV at +1, 0.00 eV at 0, 0.00 eV at −1, 0.01 eV at −2, 0.05 eV at −3 and 0.02 eV at −4.", "At a charge of +1 the defect can capture an electron from the conduction-band bottom, which frees 1.25 eV. The atoms then move, by 1.3 amu^½ Å in mass-weighted distance, and give 0.10 eV to phonons, so the emission peaks at 1.15 eV. Of that relaxation, 0.02 eV is the correction for the cell's size, mostly for the ions' polarisation beyond it. The motion and its forces are only those within the cell. They relax too little within the cell for the phonons' energy to be told from noise, but by a classical estimate the band is 0.17 eV wide at half its height at 300 K. As it came, that energy is 31 meV, for a Huang–Rhys factor of 3.4, which is only for information. The two states' parabolas cross 3.2 eV up, which is the classical barrier to capture without light. Any error in HSE06's gap passes into these energies. This isn't the light of a transition within Nb's own d or f shells, which wasn't calculated. With so little relaxation the barrier can't be told from noise either. This hybrid's light, as it's calculated here, wasn't checked against measurement.", "Where Nb has a partly filled d or f shell, its levels are less sure, since its starting structures and spins come from semilocal functionals, and a hybrid too can misplace such a shell.", "The level (0/−1) lies so near the conduction-band bottom that the charge −1 may not be stable."], "on DD-RSH-CAM": ["Our DFT code then relaxed the perfect cell and seven of the defect's structures in DD-RSH-CAM, on the same lattice but without dispersion forces. The perfect cell's atoms hardly moved. The valence-band top and the gap of 1.47 eV are DD-RSH-CAM's by our DFT code for the crystal's own cell, whose atoms were relaxed likewise, but on a k-mesh and with its symmetry kept. That hardly changed the gap. DD-RSH-CAM's share of exact exchange falls from 100% at short range to 10% at long range, which is the inverse of the crystal's electronic permittivity, and is half way between at 0.4 Å.", "At each structure's end our DFT code searched for a lower electronic state, with the net spin free. The atoms were held in that search, so it can miss a state that is lower only once they have moved. For the states that count it found none more than 0.03 eV lower.", "With r²SCAN+rVV10, VASP also relaxed the states that are stable or nearly so in a larger supercell, of 96 atoms whose images lie 14.8 Å apart, and corrected them likewise. That changed their energies by −0.18 eV at +2, −0.14 eV at +1, −0.13 eV at 0 and −0.10 eV at −1. In that cell they and the perfect crystal were last relaxed with four k-points in place of one, which by itself changed their energies by up to 0.07 eV. DD-RSH-CAM wasn't run in that cell, and its energies at those charges are given the same changes. Any other charge takes the change of the nearest one that was repeated.", "As the Fermi level rises through the gap, the defect's charge goes from +1 to 0, then −1. (+1/0) lies 0.15 eV above the valence-band top and 1.33 eV below the conduction-band bottom. (0/−1) lies 1.40 eV above the valence-band top and 0.07 eV below the conduction-band bottom.", "Counting from the valence-band top, the study from r²SCAN+rVV10's energies, in HSE06's gap of 1.4 eV, has (+1/0) at 0.33 eV. That puts (+1/0) 1.09 eV below HSE06's conduction-band bottom.", "At a charge of +1, with one unpaired electron and 88% of the atoms' spin on one Nb, it has 1 As at 2.55 Å and 3 Sb at 2.70 Å, where Al had 1 As at 2.51 Å and 3 Sb at 2.65 Å. At a charge of 0, with two unpaired electrons and 85% of the atoms' spin on one Nb, it has 1 As at 2.58 Å and 3 Sb at 2.74 Å, where Al had 1 As at 2.51 Å and 3 Sb at 2.65 Å. At a charge of −1, with three unpaired electrons and 74% of the atoms' spin on one Nb, it has 1 As at 2.57 Å and 3 Sb at 2.77 Å, where Al had 1 As at 2.51 Å and 3 Sb at 2.65 Å, and lies 0.4 Å off the site.", "The defect's own relaxation in DD-RSH-CAM gained 0.01 eV at +2, 0.01 eV at +1, 0.00 eV at 0, 0.00 eV at −1, 0.01 eV at −2, 0.05 eV at −3 and 0.03 eV at −4.", "Where Nb has a partly filled d or f shell, its levels are less sure, since its starting structures and spins come from semilocal functionals, and a hybrid too can misplace such a shell.", "The level (0/−1) lies so near the conduction-band bottom that the charge −1 may not be stable."]}, "run_times": ["HSE06 single point, with a search for lower states, in our DFT code, 2 runs (48 atoms): 87 to 154 s each on 8 vCPUs (AMD EPYC).", "HSE06 relaxation, with a search for lower states, in our DFT code (48 atoms): 15 s on one H200.", "HSE06 band edges of the host in our DFT code (8 atoms): 7 s on 16 vCPUs (AMD EPYC).", "HSE06 relaxation of the host's own cell in our DFT code (8 atoms): 12 s on 8 vCPUs (Intel Xeon).", "HSE06 band edges of the host in our DFT code (8 atoms): 7 s on 8 vCPUs (AMD EPYC).", "HSE06 relaxation, with a search for lower states, in our DFT code, 7 runs (48 atoms): 251 to 875 s each on 8 vCPUs (AMD EPYC, Intel Xeon).", "DD-RSH-CAM single point, with a search for lower states, in our DFT code (48 atoms): 124 s on 8 vCPUs (AMD EPYC).", "DD-RSH-CAM relaxation, with a search for lower states, in our DFT code, 8 runs (48 atoms): 78 to 941 s each on 8 vCPUs (AMD EPYC, Intel Xeon).", "DD-RSH-CAM band edges of the host in our DFT code (8 atoms): 8 s on 16 vCPUs (AMD EPYC).", "DD-RSH-CAM relaxation of the host's own cell in our DFT code (8 atoms): 22 s on 8 vCPUs (Intel Xeon).", "DD-RSH-CAM band edges of the host in our DFT code (8 atoms): 44 s on 8 vCPUs (Intel Xeon).", "HSE06 single point of a reference in our DFT code, 2 runs (1 atoms): 11 to 20 s each on 8 vCPUs (AMD EPYC).", "r²SCAN+rVV10 single point, with a search for lower states, in our DFT code, 3 runs (48 atoms): 75 to 107 s each on 8 vCPUs (AMD EPYC, Intel Xeon).", "r²SCAN+rVV10 single point of a reference in our DFT code, 2 runs (1 atoms): 4 s each on 8 vCPUs (AMD EPYC)."]}